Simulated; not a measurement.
{"formula": "Cs2ReO2F4", "space_group": "C2/m", "property": "effective masses", "method": {"name": "r²SCAN without spin–orbit coupling or phonons, as the bare bands' conductivity masses, averaged over each edge's carriers at 300 K", "program": "The DFT code and BoltzTraP2 26.3.1"}, "notes": ["A carrier's mass is the harmonic mean over directions.", "The distance to the next band is the least at one k-point, among the states within 0.1 eV of the edge.", "A density-of-states mass is that of one band with both spins which would hold as many carriers.", "Spin–orbit coupling on its heavy atoms can change the masses markedly.", "The moments are held in their order, which a real crystal may have lost at 300 K. Another order, even of nearly the same energy, can halve or double a heavy mass.", "Values are capped at 50 mₑ. A heavier mass is only rough, and the interpolation's noise can make it far too light.", "Coordinates of k are in the reciprocal axes of the conventional cell.", "The remaining notes are on the crystal's structure and ground state.", "The magnetic orders were compared without spin–orbit coupling, which is strong on Re, and can change which is lowest.", "r²SCAN can choose the wrong magnetic order, or give one to a crystal that really has none."], "caution": "Some of these results are doubtful; see the notes after them.", "structure": {"cell": {"a": 10.847, "b": 6.288, "c": 5.003, "beta": 91.09}, "sites": [["Cs", "4i", 0.3303, 0, 0.6979], ["Re", "2a", 0, 0, 0], ["O", "4i", 0.1359, 0, 0.2014], ["F", "8j", 0.0711, 0.2261, 0.7829]], "relaxed_in": "r²SCAN", "starting_structure": "a calculated one, made by putting other elements into a structure from the Materials Project or the Crystallography Open Database and relaxing it with the learned potential PET-OMat"}, "values": {"electron_mass_mₑ": 24, "electron_masses_by_direction_mₑ": {"along b": 8.6, "at 3° from a": "over 50", "at 3° from the normal to the ab plane": "over 50"}, "electron_density_of_states_mass_mₑ": 15, "effective_density_of_conduction_states_at_300_K_per_cm3": 1.4e+21, "conduction_bottom_at": "zone-boundary point k = (1, 0, −0.5)", "distance_to_the_next_conduction_band_of_its_spin_eV": 0.8, "distance_to_the_conduction_bottom_of_the_other_spin_eV": 0.53, "hole_mass_mₑ": 27, "hole_masses_by_direction_mₑ": {"along b": 9.7, "along a": "over 50", "along c": "over 50"}, "hole_density_of_states_mass_mₑ": 19, "effective_density_of_valence_states_at_300_K_per_cm3": 2e+21, "valence_top_at": "near k = (0.11, 0.47, −0.27)", "distance_to_the_next_valence_band_of_its_spin_eV": 1.57, "distance_to_the_valence_top_of_the_other_spin_eV": 1.65}, "ground_state": {"method": "r²SCAN", "program": "dft", "energy_above_hull_meV_per_atom": 67, "magnetic_order": "ferromagnetic", "kind_of_order_is_decided_in_this_method": false}, "notes_on_the_results": {"notes": ["Electrons, whose edge lies at the zone-boundary point k = (1, 0, −0.5): 8.58 mₑ along b, 190 at 3° from a and 530 at 3° from the normal to the ab plane, with a harmonic mean of 24.2. Their density-of-states mass, that of one band with both spins which would hold as many carriers as all their valleys do, is 14.6 mₑ. At the edge's own wavevector, the next band of its spin lies 1.13 eV higher. Among the states within 0.1 eV of the edge, that vertical distance falls to about 0.80 eV. The other spin's edge lies about 0.53 eV higher.", "Holes, whose edge lies at a point near k = (0.11, 0.47, −0.27): 9.73 mₑ along b, 180 along a and 460 along c, with a harmonic mean of 27.2. Their density-of-states mass, that of one band with both spins which would hold as many carriers as all their valleys do, is 18.6 mₑ. At the edge's own wavevector, the next band of its spin lies 1.63 eV lower. Among the states within 0.1 eV of the edge, that vertical distance falls to about 1.57 eV. The other spin's edge lies about 1.65 eV lower.", "HSE06 puts the conduction bottom at zone-boundary point k = (1, 0, 0), so the electrons' masses may differ from these.", "The gap of these bands, 1.87 eV, is well under HSE06's, 3.33, so their edges may be other states than the real ones, or have other shapes.", "The remaining notes are on the crystal's structure and ground state.", "The magnetic order is undecided, since the lowest states are too close to rank with confidence.", "The gap depends on the order: in r²SCAN and on the same k-points, another state, with opposed spins and no net moment, has a gap that is 0.07 eV wider.", "Without a U, the gap in r²SCAN of a compound with moments on an open d shell can be several times too narrow."], "on_the_method": {"known_error": "We have no test on magnets or on bands as narrow as its electrons' and holes', whose masses depend strongly on the functional, and whose real carriers often hop as small polarons."}}, "run_times": {"this_property": ["r²SCAN single point with band energies, 5 runs (9 atoms, 240 k-points, spin-polarised): from 11 s (bands at 298 k-points) to 32 s (bands at 86 k-points) on 16 vCPUs, summing to 91 s.", "BoltzTraP2, band interpolation and Boltzmann transport (9 atoms, 2 bands, 344 irreducible k-points): 3 s on 4 vCPUs (AMD EPYC).", "Together these used 24 vCPU-minutes."]}}